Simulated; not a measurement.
{"formula": "FrSnBr3", "space_group": "Pm-3m", "property": "band gap", "method": {"name": "HSE06, without phonons or spin–orbit coupling, but for the values that name the coupling", "program": "dft", "known_error": "In our tests on 31 oxides and halides of Zn, Cd, Ga, In, Ge, Sn or Sb, HSE06's gap was nearly always narrower than the measured one, by 0.55 eV on average."}, "notes": ["The change that spin–orbit coupling makes to the gap is from HSE06 made self-consistent with it.", "If this is a halide perovskite, its gap with the coupling is far too narrow: in our tests by 0.5 eV with germanium, and in static cubic cells by 1.1 to 2.1 with tin and 1.5 with lead.", "The remaining notes are on the crystal's structure and ground state.", "Nearly all the compounds of Fr from which the hull is built are copies of like elements' compounds, so a missing competing phase is likelier than usual.", "The ground state's two gaps alone don't show whether spin–orbit coupling has inverted the bands."], "values": {"band_gap_eV": 0.72, "gap_type": "direct", "valence_top_at": "R", "conduction_bottom_at": "R", "least_direct_gap_eV": 0.72, "band_gap_with_spin_orbit_eV": 0.34, "least_direct_gap_with_spin_orbit_eV": 0.34}, "structure": {"cell": {"a": 5.784}, "sites": [["Fr", "1a", 0, 0, 0], ["Sn", "1b", 0.5, 0.5, 0.5], ["Br", "3c", 0, 0.5, 0.5]], "relaxed_in": "r²SCAN+rVV10", "starting_structure": "a guess, made by putting other elements into another crystal's structure, with its cell estimated from like compounds, by learned potentials and a fit to DFT's volumes"}, "ground_state": {"method": "r²SCAN+rVV10", "program": "dft", "energy_above_hull_meV_per_atom": 0, "band_gap_eV": 0.48, "band_gap_with_spin_orbit_eV": 0.13, "magnetic_order": "none"}, "run_times": {"this_property": ["HSE06 single point with band energies (5 atoms, 5×5×5 k-mesh, bands at 1 k-point): 10 s on 16 vCPUs (Intel Xeon).", "HSE06+SOC single point with band energies, 3 runs (5 atoms, 5×5×5 k-mesh): from 35 min (bands at 1 k-point) to 38 min (bands at 3 k-points) on 32 vCPUs (Intel Xeon), summing to 1.8 h.", "Together these used 58 vCPU-hours."]}}